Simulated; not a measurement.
{"formula": "Bi2(SeO3)3", "space_group": "P2_1/c", "property": "lattice thermal conductivity", "of": {"temperature_K": 300}, "method": {"name": "the phonons' Boltzmann equation with three-phonon, four-phonon and isotope scattering, and wave-like tunnelling between branches, on forces from r²SCAN", "program": "The DFT code, phono3py 4.13 and FourPhonon 1.3, with our own scripts for the force constants", "known_error": "In our test of r²SCAN near 300 K on 44 crystals that are bonded in three dimensions, it lay typically 13% above single crystals' measured values and 50% above polycrystals', and one in ten was off by a factor of 2."}, "notes": ["The conductivity is a mean over directions, for the perfect lattice as it is at 0 K, whether or not that survives to this temperature.", "The force constants were fitted to the forces in 70 randomly displaced supercells, with Born charges found by perturbation theory with r²SCAN.", "The strongest bonds set the cubic forces' share, which says little of a loosely held atom.", "The carriers' medians are weighted by the heat that each mode carries, and that of the free path needn't be the product of the other two. These medians follow whichever modes still carry the heat, so more scattering can raise them.", "Branches are counted from the lowest at each wavevector.", "The phonons' mesh has 81 wavevectors, and a listed mode's share of the heat is that of all its equivalent wavevectors together. The modes nearest Γ also stand for the longer waves that the mesh misses, so their shares, and those of the lowest frequencies, depend on the mesh. The four-phonon rates are sampled at random, so the lifetime and share of a mode that is scattered mostly that way can be far off.", "Tunnelling between branches is in the conductivity, and is left out of the shares of the heat and of the medians.", "An element's sites are numbered in the order in which the structure lists them.", "Wavevectors q are in the reciprocal axes of the conventional cell.", "The vibrations are calculated without spin–orbit coupling, which can shift them with such heavy atoms.", "The remaining notes are on the crystal's structure and ground state.", "With spin–orbit coupling a gap in r²SCAN is usually too narrow, so it needn't be nearer the real one than the gap without."], "caution": "The crystal's structure or ground state is in some doubt; see the notes after the results.", "structure": {"cell": {"a": 13.543, "b": 4.735, "c": 15.402, "beta": 117.67}, "sites": [["Bi", "4e", 0.1534, 0.1377, 0.3439], ["Bi", "4e", 0.3313, 0.1332, 0.6887], ["Se", "4e", 0.0682, 0.7165, 0.1234], ["Se", "4e", 0.3293, 0.6224, 0.5185], ["Se", "4e", 0.4286, 0.5934, 0.8673], ["O", "4e", 0.0452, 0.6505, 0.7181], ["O", "4e", 0.057, 0.0506, 0.4326], ["O", "4e", 0.1567, 0.0551, 0.6827], ["O", "4e", 0.2131, 0.7039, 0.4109], ["O", "4e", 0.288, 0.6789, 0.6061], ["O", "4e", 0.2976, 0.0359, 0.293], ["O", "4e", 0.3179, 0.2377, 0.0102], ["O", "4e", 0.4127, 0.5573, 0.3395], ["O", "4e", 0.4892, 0.0337, 0.3003]], "relaxed_in": "r²SCAN", "starting_structure": "a measured one from the Crystallography Open Database"}, "values": {"conductivity_W_per_m_K": 0.96, "conductivity_by_axis_W_per_m_K": {"a": 0.82, "b": 1.1, "c": 0.96}, "principal_conductivities_W_per_m_K": [0.79, 0.96, 1.1], "isotopically_pure_conductivity_W_per_m_K": 0.96, "conductivity_in_100_nm_grains_W_per_m_K": 0.84, "conductivity_by_axis_within_one_100_nm_grain_W_per_m_K": {"a": 0.74, "b": 1.0, "c": 0.79}, "frequency_below_which_heat_is_carried_in_100_nm_grains_cm-1": {"50%": 31, "90%": 148}, "percent_of_heat_by_the_lowest_three_branches_in_100_nm_grains": 53, "lattice_thermal_diffusivity_mm2_per_s": 0.46, "isochoric_heat_capacity_MJ_per_m3_K": 2.09, "heat_carriers": {"median_free_path_nm": 16, "median_speed_km_per_s": 1.6, "median_lifetime_ps": 8.9, "percent_of_heat_capacity_that_carries_half_the_heat": 0.41}, "frequency_below_which_heat_is_carried_cm-1": {"50%": 25, "90%": 116}, "percent_of_heat_by_frequency_cm-1": {"0 to 25": 50, "25 to 50": 30, "50 to 75": 7, "75 to 100": 2, "100 to 125": 2, "125 to 150": 2, "150 to 175": 2, "175 to 200": 1, "200 to 225": 0, "over 225": 5}, "percent_of_heat_by_branch": {"1": 30, "2": 20, "3": 10, "4": 8, "5": 4, "6": 3, "7 to 168": 25}, "modes_that_carry_the_most_heat": [{"branch": 1, "at": "q = (0, 0, 1/3)", "equivalent_wavevectors": 2, "frequency_cm-1": 11, "speed_km_per_s": 1.9, "lifetime_ps": 44, "percent_of_heat": 5.9}, {"branch": 1, "at": "q = (0, 1/9, 1/3)", "equivalent_wavevectors": 4, "frequency_cm-1": 18, "speed_km_per_s": 1.9, "lifetime_ps": 22, "percent_of_heat": 4.7}, {"branch": 4, "at": "q = (0, 0, 1/3)", "equivalent_wavevectors": 2, "frequency_cm-1": 23, "speed_km_per_s": 2.6, "lifetime_ps": 14, "percent_of_heat": 3.7}, {"branch": 2, "at": "q = (1/3, 0, 0)", "equivalent_wavevectors": 2, "frequency_cm-1": 19, "speed_km_per_s": 2.0, "lifetime_ps": 21, "percent_of_heat": 3.6}, {"branch": 1, "at": "q = (0, 1/9, 0)", "equivalent_wavevectors": 2, "frequency_cm-1": 14, "speed_km_per_s": 1.7, "lifetime_ps": 36, "percent_of_heat": 3.6}, {"branch": 1, "at": "q = (1/3, 0, −1/3)", "equivalent_wavevectors": 2, "frequency_cm-1": 13, "speed_km_per_s": 1.9, "lifetime_ps": 25, "percent_of_heat": 3.5}, {"branch": 2, "at": "q = (0, 1/9, 1/3)", "equivalent_wavevectors": 4, "frequency_cm-1": 19, "speed_km_per_s": 1.6, "lifetime_ps": 20, "percent_of_heat": 3.3}, {"branch": 1, "at": "q = (1/3, 0, 0)", "equivalent_wavevectors": 2, "frequency_cm-1": 16, "speed_km_per_s": 2.0, "lifetime_ps": 19, "percent_of_heat": 3.2}], "heat_capacity_weighted_anharmonic_linewidth_percent_of_frequency": 3.8, "cubic_forces_at_classical_thermal_displacements_percent_of_harmonic": 15, "four_phonon_percent_of_heat_carrying_phonons_scattering": 15, "tunnelling_percent_of_conductivity": 37}, "ground_state": {"method": "r²SCAN", "program": "dft", "energy_above_hull_meV_per_atom": 0, "magnetic_order": "none"}, "notes_on_the_results": {"notes": ["The direction of the lowest principal value lies along the normal to b and c.", "The conductivity would be 12% higher without four-phonon scattering, and unchanged in the relaxation-time approximation.", "Our own correction for the longest sound waves, which phono3py's mesh samples poorly, gives 14% of the conductivity.", "The grains' walls are taken to scatter every phonon. The conductivity in grains includes 0.36 W/(m K) of tunnelling, which was calculated again with the walls' scattering added to the modes' widths. The values by axis within one grain include tunnelling.", "Tunnelling isn't calculated again for the mean values without four-phonon scattering and with one isotope of each element, but is held at 0.35 W/(m K).", "By the fitted force constants, the lowest optical mode at Γ is 24 cm⁻¹, with 64% of its kinetic energy on Bi (40% on Bi2 and 24% on Bi1), 22% on Se (11% on Se1 and 10% on Se3) and 14% on O; and the lowest mode of the waves that double the cell, at q = (0, 0, 1/2), is 17 cm⁻¹, moving the atoms mostly along a, with 57% of its kinetic energy on Bi (30% on Bi2 and 28% on Bi1), 26% on Se (10% on Se1) and 16% on O. Under 40 cm⁻¹ the fit can be off by tens of cm⁻¹, and can hide a weak instability. A mode can be low because its atoms are heavy, so these shares needn't show which atom is held most loosely.", "A separate calculation of its harmonic spectrum, by frozen waves, found no imaginary mode at its own wavevectors.", "The remaining notes are on the crystal's structure and ground state.", "The ground state's band edges weren't searched for again with spin–orbit coupling, so its gap with that may be too wide.", "Without spin–orbit coupling, a wide gap in r²SCAN of an oxide of Bi is typically within about 10% of the measured edge of absorption."]}, "run_times": {"this_property": ["Drawing of randomly displaced supercells: 7 s on 4 vCPUs (AMD EPYC).", "r²SCAN single point, 74 runs: from 14 s (168 atoms, 1 k-point) to 2.8 min (280 atoms, 3 k-points) on 16 vCPUs, summing to 62 min.", "r²SCAN DFPT permittivity and Born charges with their ground state (56 atoms, 15 k-points, further k-points of its own for the field's response): 77 s on 16 vCPUs (AMD EPYC).", "phono3py and FourPhonon, phonon Boltzmann transport with three-phonon scattering and randomly sampled four-phonon processes, after a fit of force constants to given forces (56 atoms, 81 three-phonon q-points): 28 min on 32 vCPUs (AMD EPYC).", "Together these used 32 vCPU-hours."]}}